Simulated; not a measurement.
{"formula": "Bi2NiPtO6", "space_group": "R3", "property": "magnetic ground state among collinear orders", "method": {"name": "r²SCAN+U (U = 2.4 eV on Ni)", "program": "dft", "known_error": "On oxides and halides with a U in our tests, it told rightly whether a magnet has a net moment or is an antiferromagnet in 158 of 184, missed measured ordered moments by 0.3 μB on average, and gave an order to 10 of 11 that really have none. Its competing phases and elements may have used any of our builds. Put on one zero, their energies agreed within 0.13 meV per atom in nine of ten, but about one magnetic run in fifty ended in another state."}, "notes": ["The moments are spins alone, and a site's is that within a sphere whose radius is about 0.4 of its atom's shortest bond.", "The values with spin–orbit coupling rest on a further run, with no atom moved and the spins started along c. All the others leave it out.", "In our tests on oxides of divalent Mn or Ni, the gap in r²SCAN with a U was mostly too narrow, by up to 1.8 eV."], "caution": "Some of these results are doubtful; see the notes after them.", "values": {"magnetic_order": "antiferromagnetic", "kind_of_order_is_decided_in_this_method": true, "net_moment_μB_per_formula_unit": 0.0, "site_moments_μB": {"Ni": [1.67, -1.67]}, "with_spin_orbit": {"sizes_of_spin_moments_μB": {"Ni": 1.67}}, "without_it_on_the_same_k_points": {"sizes_of_spin_moments_μB": {"Ni": 1.67}}, "list_of_orders": [{"order": "the ground state's order (spins opposed in 1/3 of the Ni–Ni pairs at 5.60 Å and 2/3 at 5.65 Å)", "energy_meV_per_magnetic_atom": -6.8}, {"order": "spins opposed in all of the Ni–Ni pairs at 5.60 Å and none at 5.65 Å", "energy_meV_per_magnetic_atom": -5.5}, {"order": "parallel spins", "energy_meV_per_magnetic_atom": 0}, {"order": "spins opposed in 2/3 of the Ni–Ni pairs at 5.60 Å and 2/3 at 5.65 Å", "energy_meV_per_magnetic_atom": 1.7}]}, "structure": {"cell": {"a": 5.645, "c": 13.647}, "sites": [["Bi", "3a", 0, 0, 0], ["Bi", "3a", 0, 0, 0.4953], ["Ni", "3a", 0, 0, 0.2259], ["Pt", "3a", 0, 0, 0.7185], ["O", "9b", 0.097, 0.3536, 0.791], ["O", "9b", 0.0997, 0.7386, 0.2922]], "relaxed_in": "r²SCAN+U (U = 2.4 eV on Ni)", "starting_structure": "a calculated one from the Alexandria database"}, "ground_state": {"method": "r²SCAN+U", "program": "dft", "energy_above_hull_meV_per_atom": 49}, "notes_on_the_results": {"notes": ["By their coarse meshes of k-points, the list's energies can be several meV off.", "Spins are opposed in 1/3 of the Ni–Ni pairs at 5.60 Å and in 2/3 at 5.65 Å. The spins form alternating (101) layers, 4.6 Å apart.", "This is the lowest state found from five collinear starts. The list's distances and energies, per Ni, are from rougher runs with fewer k-points, on the structure relaxed from parallel spins. With the full k-points, and relaxed only where that promised a gain, this state lies 6.8 meV per Ni below parallel spins. Relaxing this order promised next to no gain, so its structure is the one to which the parallel start relaxed. The list leaves out the state without moments, which lies at +2128."]}}